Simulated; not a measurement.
{"formula": "Sn4TeS3", "space_group": "Pmn2_1", "property": "spin–orbit splittings at the band edges", "method": {"name": "r²SCAN with spin–orbit coupling", "program": "dft", "known_error": "In our tests on 11 semiconductors with no atom heavier than tellurium, r²SCAN's split-off energies were typically 5% under the measured ones (in Carrier and Wei, arXiv:cond-mat/0403409), while its gaps are usually too narrow, and its spin splittings have had only one test against measurement (Sakano et al., arXiv:1205.3005)."}, "notes": ["The bands, and so the gap, were made self-consistent with spin–orbit coupling, with no atom moved.", "Coordinates of k are in the reciprocal axes of the conventional cell.", "The remaining notes are on the crystal's structure and ground state.", "Without spin–orbit coupling, a narrow gap in r²SCAN+rVV10 of a compound of Sb, Te, Hg or Tl can be too wide as well as too narrow.", "With spin–orbit coupling a gap in r²SCAN+rVV10 is usually too narrow, so it needn't be nearer the real one than the gap without."], "caution": "The crystal's structure or ground state is in some doubt; see the notes after the results.", "structure": {"cell": {"a": 11.802, "b": 6.223, "c": 6.097}, "sites": [["Sn", "2a", 0, 0.2519, 0], ["Sn", "2a", 0, 0.6957, 0.4623], ["Sn", "4b", 0.236, 0.7351, 0.9475], ["Te", "2a", 0, 0.2023, 0.5082], ["S", "2a", 0, 0.6689, 0.0235], ["S", "4b", 0.2525, 0.3225, 0.013]], "relaxed_in": "r²SCAN+rVV10", "starting_structure": "a calculated one from the Alexandria database"}, "values": {"r²SCAN_gap_without_the_coupling_eV": 0.58, "r²SCAN_gap_with_the_coupling_eV": 0.44, "valence_top_at": "near k = (0.27, 0.44, 0.48)", "conduction_bottom_at": "near k = (0.25, 0.5, 0.48)", "valence_spin_splitting_meV": 150, "conduction_spin_splitting_meV": 11}, "ground_state": {"method": "r²SCAN+rVV10", "program": "dft", "energy_above_hull_meV_per_atom": 88, "magnetic_order": "none"}, "notes_on_the_results": {"notes": ["Without the coupling, neither edge is a threefold level that lies clear of the other bands, so no split-off energy is given.", "Spins at the valence edge: the next level's spin isn't opposed to the edge's. The edge and the nearest level with an opposed spin lie 154 meV apart. The edge lies 0.139 Å⁻¹ from the zone-boundary point k = (0.5, 0.5, 0.5), where time reversal makes them meet, and 101 meV higher than the band there. At that point another level lies only 25 meV away, so no one linear coefficient describes it. In the directions that were tried, a step of 0.004 Å⁻¹ parts the two levels nearest the gap as an α of up to 1.73 eV Å would, which doesn't count.", "Spins at the conduction edge: the band's two branches lie 11 meV apart. The edge lies 0.135 Å⁻¹ from the zone-boundary point k = (0, 0.5, 0.5), where time reversal makes them meet, and 142 meV lower than the band there. That is more than the splitting, so the edge has been moved by something else, and no linear coefficient describes it.", "The remaining notes are on the crystal's structure and ground state.", "The crystal's relaxation moved far from the starting structure."]}, "run_times": {"this_property": ["r²SCAN single point, 2 runs (16 atoms): 13 s (24 k-points) and 30 s (90 k-points) on 4 vCPUs (AMD EPYC).", "r²SCAN single point with band energies, 5 runs (16 atoms, 48 k-points): from 10 s (bands at 23 k-points) to 21 s (bands at 85 k-points) on 16 vCPUs (AMD EPYC), summing to 71 s.", "r²SCAN single point with band energies (16 atoms, 48 k-points, bands at 17 k-points): 23 s on 4 vCPUs (AMD EPYC).", "r²SCAN+SOC single point with band energies (16 atoms, 36 k-points, with a search for the band edges over many further k-points): 98 s on 16 vCPUs (AMD EPYC).", "Together these used 49 vCPU-minutes."]}}